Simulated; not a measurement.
{"formula": "Sr3NbAs4", "space_group": "Pnma", "property": "Bader charges", "method": {"name": "r²SCAN+rVV10, with Bader's analysis of the density", "program": "our DFT code", "known_error": "In our tests on over 100 crystals, our DFT code's and VASP's mean charges of an element differed by 0.01 e in the median, and by about 0.3 e at most, in perchlorates, where our DFT code's match a calculation with all the electrons."}, "notes": ["Sites are numbered by element in the order of the structure's list, and are given only where an element's atoms differ by 0.05 e or more.", "A Bader charge is not an oxidation state: in a salt it's usually smaller, and in an alloy it also counts how the atoms share the space.", "Our own script averages the atoms' charges, and gives any maximum of the density on a bond between two like atoms of a non-metal or metalloid to those atoms.", "Electrons between the atoms, as in an electride, count as an atom's unless the density has a maximum there."], "caution": "The crystal's structure or ground state is in some doubt; see the notes after the results.", "structure": {"cell": {"a": 8.818, "b": 10.565, "c": 9.6}, "sites": [["Sr", "4c", 0.1351, 0.25, 0.081], ["Sr", "8d", 0.0586, 0.55, 0.3067], ["Nb", "4c", 0.237, 0.25, 0.5213], ["As", "4c", 0.186, 0.25, 0.7671], ["As", "4c", 0.4902, 0.25, 0.0988], ["As", "8d", 0.1419, 0.5398, 0.9797]], "relaxed_in": "r²SCAN+rVV10", "starting_structure": "a calculated one from the Alexandria database"}, "values": {"mean_charges_e": {"Sr": 1.43, "Nb": 1.19, "As": -1.37}, "charges_of_unlike_sites_e": {"As1": -1.43, "As2": -1.59, "As3": -1.22}, "mean_basin_volumes_Å3": {"Sr": 20.5, "Nb": 17.9, "As": 36.1}}, "ground_state": {"method": "r²SCAN+rVV10", "program": "our DFT code", "energy_above_hull_meV_per_atom": 89, "magnetic_order": "none"}, "notes_on_the_results": {"notes": ["The remaining notes are on the crystal's structure and ground state.", "The ground state's bands, in r²SCAN+rVV10, touch or overlap only slightly, and that functional can close a real gap."]}, "run_times": {"this_property": ["Our DFT code, r²SCAN+rVV10 single point with Bader charges (32 atoms, 120 k-points): 2.1 min on 16 vCPUs (Intel Xeon)."]}}